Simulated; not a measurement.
{"formula": "SrIn2Se2S2", "space_group": "Cccm", "property": "lattice thermal conductivity", "of": {"temperature_K": 300}, "method": {"name": "the phonons' Boltzmann equation with three-phonon, four-phonon and isotope scattering, and wave-like tunnelling between branches, on forces from r²SCAN+rVV10", "program": "The DFT code, phono3py 4.13 and FourPhonon 1.3, with our own scripts for the force constants", "known_error": "In our test of r²SCAN near 300 K on 44 crystals that are bonded in three dimensions, it lay typically 13% above single crystals' measured values and 50% above polycrystals', and one in ten was off by a factor of 2."}, "notes": ["Se and S are ordered here on sites with like surroundings, over which a real sample may mix them at random. The conductivity is the ordered model's. Scattering by disorder is left out, so the disordered alloy's may be several times lower, above all where it mixes unlike masses.", "The conductivity is a mean over directions, for the perfect lattice as it is at 0 K, whether or not that survives to this temperature.", "The force constants were fitted to the forces in 100 randomly displaced supercells, with Born charges found by perturbation theory with r²SCAN.", "The strongest bonds set the cubic forces' share, which says little of a loosely held atom.", "The carriers' medians are weighted by the heat that each mode carries, and that of the free path needn't be the product of the other two. These medians follow whichever modes still carry the heat, so more scattering can raise them.", "Branches are counted from the lowest at each wavevector.", "The phonons' mesh has 630 wavevectors, and a listed mode's share of the heat is that of all its equivalent wavevectors together. The modes nearest Γ also stand for the longer waves that the mesh misses, so their shares, and those of the lowest frequencies, depend on the mesh.", "Tunnelling between branches is in the conductivity, and is left out of the shares of the heat and of the medians.", "Wavevectors q are in the reciprocal axes of the conventional cell.", "The remaining notes are on the crystal's structure and ground state.", "The gap in r²SCAN+rVV10 is typically 20 to 30% too narrow, by our tests."], "structure": {"cell": {"a": 6.661, "b": 10.644, "c": 10.784}, "sites": [["Sr", "4a", 0, 0, 0.25], ["In", "8l", 0.0028, 0.2769, 0], ["Se", "8k", 0.25, 0.25, 0.318], ["S", "8l", 0.2146, 0.0763, 0]], "relaxed_in": "r²SCAN+rVV10", "starting_structure": "a calculated one, made by putting other elements into a structure from the Materials Project or the Crystallography Open Database and relaxing it with the learned potential PET-OMat"}, "values": {"conductivity_W_per_m_K": 2.3, "conductivity_by_axis_W_per_m_K": {"a": 3.4, "b": 1.8, "c": 1.8}, "isotopically_pure_conductivity_W_per_m_K": 2.3, "conductivity_in_100_nm_grains_W_per_m_K": 1.5, "conductivity_by_axis_within_one_100_nm_grain_W_per_m_K": {"a": 2.3, "b": 1.2, "c": 1.1}, "frequency_below_which_heat_is_carried_in_100_nm_grains_cm-1": {"50%": 43, "90%": 115}, "percent_of_heat_by_the_lowest_three_branches_in_100_nm_grains": 53, "lattice_thermal_diffusivity_mm2_per_s": 1.6, "isochoric_heat_capacity_MJ_per_m3_K": 1.43, "heat_carriers": {"median_free_path_nm": 35, "median_speed_km_per_s": 1.9, "median_lifetime_ps": 19, "percent_of_heat_capacity_that_carries_half_the_heat": 0.89}, "frequency_below_which_heat_is_carried_cm-1": {"50%": 34, "90%": 94}, "percent_of_heat_by_frequency_cm-1": {"0 to 20": 18, "20 to 40": 43, "40 to 60": 17, "60 to 80": 9, "80 to 100": 5, "100 to 120": 3, "120 to 140": 3, "over 140": 3}, "percent_of_heat_by_branch": {"1": 19, "2": 24, "3": 23, "4": 4, "5": 3, "6": 1, "7 to 42": 25}, "modes_that_carry_the_most_heat": [{"branch": 3, "at": "q = (1/9, 0, 0)", "equivalent_wavevectors": 2, "frequency_cm-1": 26, "speed_km_per_s": 4.6, "lifetime_ps": 66, "percent_of_heat": 4.2}, {"branch": 3, "at": "q = (1/9, 1/7, 0)", "equivalent_wavevectors": 4, "frequency_cm-1": 29, "speed_km_per_s": 4.2, "lifetime_ps": 36, "percent_of_heat": 3.0}, {"branch": 3, "at": "q = (1/9, 0, 1/5)", "equivalent_wavevectors": 4, "frequency_cm-1": 32, "speed_km_per_s": 3.7, "lifetime_ps": 33, "percent_of_heat": 2.4}, {"branch": 3, "at": "q = (0, 0, 1/5)", "equivalent_wavevectors": 2, "frequency_cm-1": 22, "speed_km_per_s": 3.4, "lifetime_ps": 55, "percent_of_heat": 2.2}, {"branch": 2, "at": "q = (1/9, 1/7, 1/5)", "equivalent_wavevectors": 8, "frequency_cm-1": 22, "speed_km_per_s": 2.2, "lifetime_ps": 48, "percent_of_heat": 2.2}, {"branch": 3, "at": "q = (1/9, 1/7, 1/5)", "equivalent_wavevectors": 8, "frequency_cm-1": 34, "speed_km_per_s": 3.3, "lifetime_ps": 22, "percent_of_heat": 2.2}, {"branch": 3, "at": "q = (0, 1/7, 0)", "equivalent_wavevectors": 2, "frequency_cm-1": 15, "speed_km_per_s": 3.3, "lifetime_ps": 85, "percent_of_heat": 2.1}, {"branch": 2, "at": "q = (1/9, 0, 1/5)", "equivalent_wavevectors": 4, "frequency_cm-1": 20, "speed_km_per_s": 2.3, "lifetime_ps": 68, "percent_of_heat": 1.9}], "heat_capacity_weighted_anharmonic_linewidth_percent_of_frequency": 2.5, "cubic_forces_at_classical_thermal_displacements_percent_of_harmonic": 19, "four_phonon_percent_of_heat_carrying_phonons_scattering": 9, "tunnelling_percent_of_conductivity": 5}, "ground_state": {"method": "r²SCAN+rVV10", "program": "dft", "energy_above_hull_meV_per_atom": 13, "magnetic_order": "none"}, "notes_on_the_results": {"notes": ["The conductivity would be 10% higher without four-phonon scattering, and 1% lower in the relaxation-time approximation.", "Our own correction for the longest sound waves, which phono3py's mesh samples poorly, gives 13% of the conductivity.", "The grains' walls are taken to scatter every phonon. The conductivity in grains includes 0.12 W/(m K) of tunnelling, which was calculated again with the walls' scattering added to the modes' widths. The values by axis within one grain include tunnelling.", "Tunnelling isn't calculated again for the mean values without four-phonon scattering and with one isotope of each element, but is held at 0.12 W/(m K).", "By the fitted force constants, the lowest optical mode at Γ is 47 cm⁻¹, with 55% of its kinetic energy on In and 45% on Se; and the lowest mode of the waves that double the cell, at q = (0, 0, 1/2), is 28 cm⁻¹, with 44% of its kinetic energy on In, 29% on Se, 17% on Sr and 10% on S. Under 40 cm⁻¹ the fit can be off by tens of cm⁻¹, and can hide a weak instability. A mode can be low because its atoms are heavy, so these shares needn't show which atom is held most loosely.", "A separate calculation of its harmonic spectrum, by frozen waves, found no imaginary mode at its own wavevectors."]}, "run_times": {"this_property": ["Drawing of randomly displaced supercells: 3 s on 4 vCPUs (AMD EPYC).", "r²SCAN+rVV10 single point, 104 runs: from 8 s (42 atoms, 6 k-points) to 40 s (70 atoms, 12 k-points) on 16 vCPUs, summing to 31 min.", "r²SCAN DFPT permittivity and Born charges with their ground state (14 atoms, 48 k-points, further k-points of its own for the field's response): 24 s on 16 vCPUs (AMD EPYC).", "phono3py and FourPhonon, phonon Boltzmann transport with three-phonon scattering and randomly sampled four-phonon processes, after a fit of force constants to given forces (14 atoms, 630 three-phonon q-points): 6.2 min on 16 vCPUs (AMD EPYC).", "Together these used 9.9 vCPU-hours."]}}